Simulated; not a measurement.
{"formula": "Tl2Te3", "space_group": "C2/c", "property": "surface energy and band edges", "of": {"face": "(1 0 0)", "terminations": ["Te, with Tl at 1.36 Å beneath it as cut", "Tl, with Te at 0.96 Å beneath it as cut"]}, "method": {"name": "r²SCAN+rVV10 on a slab, with HSE06 for the band edges that are marked so", "program": "dft", "known_error": "In our tests on ten faces, ionisation energies were on average 0.4 eV off in HSE06 and 0.8 in r²SCAN, and up to 1.1 and 1.7 too low (MgO), and seven faces' affinities 0.3 and 0.4 eV off on average, and up to 0.9 and 1.2; the surface energy is untested."}, "notes": ["The slab's two sides differ, so its energy and stress are their means, and any pair of numbers is in the order of the terminations.", "The slab is bare and stoichiometric. A learned potential (PET-OMat) chose its cut and starting positions, from which r²SCAN+rVV10 relaxed it, with its middle held. A reconstruction may have been missed.", "The remaining notes are on the crystal's structure and ground state.", "Without spin–orbit coupling, a narrow gap in r²SCAN+rVV10 of a compound of Sb, Te, Hg or Tl can be too wide as well as too narrow.", "With spin–orbit coupling a gap in r²SCAN+rVV10 is usually too narrow, so it needn't be nearer the real one than the gap without."], "caution": "The crystal's structure or ground state is in some doubt; see the notes after the results.", "structure": {"cell": {"a": 13.274, "b": 6.563, "c": 7.997, "beta": 106.7}, "sites": [["Tl", "8f", 0.107, 0.1559, 0.4493], ["Te", "4e", 0, 0.6389, 0.25], ["Te", "8f", 0.1822, 0.3557, 0.0786]], "relaxed_in": "r²SCAN+rVV10", "starting_structure": "a calculated one from the Materials Project", "slab": {"atoms": 40, "thickness_A": 25.4, "surface_cell": {"a": 6.56, "b": 8.0, "gamma": 90.0}}}, "values": {"mean_surface_energy_J_per_m2": 0.37, "ionisation_energy_eV": [4.9, 4.36], "electron_affinity_eV": [4.2, 3.67], "ionisation_energy_hse06_eV": [5.03, 4.42], "electron_affinity_hse06_eV": [4.12, 3.51], "mean_tensile_surface_stress_averaged_over_directions_N_per_m": 0.3, "outer_atoms_move_out_from_slab_middle_A": [{"Te": -0.21}, {"Tl": -0.16}]}, "ground_state": {"method": "r²SCAN+rVV10", "program": "dft", "energy_above_hull_meV_per_atom": 0, "magnetic_order": "none"}, "notes_on_the_results": {"notes": ["The cut breaks 11.4 Tl–Te (3.40 to 3.84 Å) and 3.8 Te–Te (3.02 Å) bonds per nm², besides 7.6 Tl–Te (4.00 Å) and 7.6 Tl–Tl (3.61 to 3.77 Å) contacts, for the two new faces together.", "The values leave out spin–orbit coupling, which takes the crystal's gap from 0.70 to 0.50 eV, and can move both band edges.", "Another cut of this face gives 0.37 J/m².", "The remaining notes are on the crystal's structure and ground state.", "Only estimates put some other structures of this formula higher, so one may still be lower. They rest partly on a stored DFT result in the DFT code's r²SCAN, shifted by a fit to the scale of the DFT code's r²SCAN+rVV10, and partly on a structure that a learned potential relaxed, and DFT didn't."]}, "run_times": {"this_property": ["The learned potential PET-OMat, first guess at the structure, which DFT may not use (10 atoms): 9 s on 4 vCPUs (AMD EPYC).", "The learned potential PET-OMat, screening and relaxations of candidate slabs, 3 runs (at most 128 atoms): from 73 s (1 face) to 4.8 min (15 faces) on 16 vCPUs, summing to 7.4 min.", "r²SCAN+rVV10 relaxation in a fixed cell, 12 runs (cell with vacuum): from 28 s (20 atoms, 12 k-points, 6 steps) to 2.1 min (60 atoms, 6 k-points, 7 steps) on 16 vCPUs (AMD EPYC), summing to 14 min.", "r²SCAN+rVV10 single point, 25 runs: from 10 s (20 atoms, 9 k-points, cell with vacuum) to 80 s (60 atoms, 12 k-points, cell with vacuum) on 16 vCPUs (AMD EPYC), summing to 13 min.", "r²SCAN+rVV10 single point (10 atoms, 100 k-points): 25 s on 4 vCPUs (AMD EPYC).", "r²SCAN+rVV10 single point with band energies, 6 runs (cell with vacuum): from 62 s (30 atoms, 20 k-points, bands at 20 k-points) to 2.6 min (60 atoms, 12 k-points, bands at 17 k-points) on 16 vCPUs (AMD EPYC), summing to 9.5 min.", "r²SCAN+rVV10 single point with band energies, 2 runs (10 atoms, bands at 1 k-point): 13 s (48 k-points) and 22 s (75 k-points) on 4 vCPUs (AMD EPYC).", "HSE06 single point with band energies (10 atoms, 48 k-points, bands at 8 k-points): 29 s on 16 vCPUs (AMD EPYC).", "HSE06 single point, 6 runs (cell with vacuum): from 63 s (20 atoms, 9 k-points) to 3.6 min (40 atoms, 6 k-points) on 16 vCPUs (AMD EPYC), summing to 14 min.", "Together these used 16 vCPU-hours.", "These runs were for 6 cuts of its faces together."]}}